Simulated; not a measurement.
{"formula": "MgV4O8", "space_group": "C2", "property": "altermagnetism and spin splitting", "method": {"name": "r²SCAN+U (U = 1 eV on V)", "program": "dft", "known_error": "Its classing of a given order agreed with a second analysis for all 137 antiferromagnets in our tests, so it is as sure as the calculated order and structure."}, "notes": ["The remaining notes are on the crystal's structure and ground state.", "The crystal's structure is within 0.1 Å of space group Imm2.", "In our tests on oxides, the gap in r²SCAN with a U missed measured ones by 0.5 eV on average, and was about as often too wide as too narrow.", "r²SCAN+U can choose the wrong magnetic order, or give one to a crystal that really has none."], "caution": "The crystal's structure or ground state is in some doubt; see the notes after the results.", "values": {"is_altermagnet": false, "largest_spin_moment_within_a_sphere_μB": 1.39, "best_other_order_less_best_altermagnet_meV_per_magnetic_atom": -19}, "structure": {"cell": {"a": 8.502, "b": 7.995, "c": 5.974, "beta": 134.23}, "sites": [["Mg", "2a", 0, 0, 0], ["V", "4c", 0.0001, 0.3904, 0.7513], ["V", "4c", 0.2424, 0.1174, 0.7447], ["O", "4c", 0.0023, 0.1365, 0.7278], ["O", "4c", 0.0034, 0.6107, 0.2258], ["O", "4c", 0.2076, 0.3811, 0.2069], ["O", "4c", 0.222, 0.369, 0.7202]], "relaxed_in": "r²SCAN+U (U = 1 eV on V)", "starting_structure": "a calculated one from the Materials Project"}, "ground_state": {"method": "r²SCAN+U", "program": "dft", "energy_above_hull_meV_per_atom": 83, "magnetic_order": "antiferromagnetic"}, "notes_on_the_results": {"notes": ["In the calculated order, spins are parallel out to 2.82 Å, and opposed in all of the V2–V2 pairs at 2.95 Å and in none of the V1–V1 pairs at 2.97 Å. An element's sites are numbered as they come in the structure. The real crystal's pattern can be another.", "It isn't an altermagnet, since a translation takes one spin's atoms to the other's, which makes the two spins' bands the same at every k-point. Of the orders that were searched, the best altermagnet lies 19 meV per V higher. That compares the best order of each sort on the structure and k-points of the search's rougher runs, and so leaves out what each gains by relaxing.", "The remaining notes are on the crystal's structure and ground state.", "The crystal's relaxation began in space group P1 with 13 atoms in the primitive cell, and ended within 0.03 Å of the higher symmetry of space group C2.", "Another structure of this formula, one from the Materials Project in space group C2/m, lies 16 meV per atom below the crystal."]}}